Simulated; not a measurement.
{"formula": "V2Mo3", "space_group": "R-3m", "property": "Bader charges", "method": {"name": "r²SCAN, with Bader's analysis of the density", "program": "our DFT code", "known_error": "In our tests on over 100 crystals, our DFT code's and VASP's mean charges of an element differed by 0.01 e in the median, and by about 0.3 e at most, in perchlorates, where our DFT code's match a calculation with all the electrons."}, "notes": ["Sites are numbered by element in the order of the structure's list, and are given only where an element's atoms differ by 0.05 e or more.", "A Bader charge is not an oxidation state: in a salt it's usually smaller, and in an alloy it also counts how the atoms share the space.", "Our own script averages the atoms' charges, and gives any maximum of the density on a bond between two like atoms of a non-metal or metalloid to those atoms.", "Electrons between the atoms, as in an electride, count as an atom's unless the density has a maximum there."], "structure": {"cell": {"a": 4.337, "c": 13.447}, "sites": [["V", "6c", 0, 0, 0.3978], ["Mo", "3a", 0, 0, 0], ["Mo", "6c", 0, 0, 0.1994]], "relaxed_in": "r²SCAN", "starting_structure": "a calculated one from the Alexandria database"}, "values": {"mean_charges_e": {"V": 0.67, "Mo": -0.44}, "charges_of_unlike_sites_e": {"Mo1": -0.5, "Mo2": -0.42}, "mean_basin_volumes_Å3": {"V": 10.9, "Mo": 17.0}}, "ground_state": {"method": "r²SCAN", "program": "our DFT code", "energy_above_hull_meV_per_atom": 0, "magnetic_order": "none"}, "run_times": {"this_property": ["Our DFT code, r²SCAN single point with Bader charges (5 atoms, 1,600 k-points): 18 s on 4 vCPUs (AMD EPYC)."]}}